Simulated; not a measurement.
{"material": "amorphous Ga₁O₁.₂₉N₀.₁₄ on 4H-SiC", "family": "amorphous insulators on GaN and silicon carbide", "design": {"channel": "4H-SiC", "host": "Ga", "guest": null, "share": 0.3, "nitrogen": 0.1}, "what": "one periodic stack of amorphous Ga₁O₁.₂₉N₀.₁₄ and 4H-SiC(0001), with two interfaces", "formula": "Ga48C120H24N8O72Si120", "method": "Quenched from the melt with the learned potential PET-MAD, and partly relaxed in r²SCAN with the channel's inner planes held. The barriers use this stack's line-up, HSE06 edges for the channel, and dielectric-dependent PBE0 edges for the vibrating glass. The channel is two mirrored halves, whose backs are capped with hydrogen and face each other across a gap.", "check_against_measurements": {"summary": "Barriers for holes were compared with 18 photoemission values from three groups, mostly of simple oxides on GaN. A change of insulator within one group's values was 0.63 eV off, against 1.03 eV for predicting no change, but among the metal oxides alone it was hardly better than predicting no change. Barriers for electrons failed the same check (1.6 eV off, no better than no change), and oxynitrides, the interface's own dipole and the other properties are unchecked.", "properties": {"barrier for holes": {"bar": "missed, with an error in a change of 0.63 eV, where 0.5 was allowed and predicting no change gives 1.03", "least_change_taken_as_resolved": "0.65 eV"}}, "failed": {"barrier for electrons": "an error in a change of 1.63 eV, against a bar of 0.50 and 1.60 for predicting no change"}}, "known_limit": "Against 12 measured cases on GaN and SiC, ten of this method's conduction edges were within about 0.8 eV, as often high as low. MgO's was about 3 eV too low, and that of an oxide of Al and Ti 1.5 eV too high. So a change in the barrier for electrons between insulators was no better than predicting none.", "caveats": ["By our own rule, a cell is partly crystallised if its cations' strongest Bragg peak is over half a perfect crystal's. Glassy ones have 0.15 to 0.4 of it, and some lie between.", "The hybrid's gaps of these glasses can miss those of real films by about 2 eV either way. Silica's is 9.9 eV against a measured 8.9 (Afanas'ev and Stesmans, 2000), and MgO's barriers on GaN are 2.3 eV for holes and 0.1 for electrons, against a measured 1.2 and 2.8 (Supardan and colleagues, 2019)."], "quench_ps": 14.1, "partly_crystallised": false, "strongest_bragg_peak_of_the_cations": 0.202, "barriers_ev": {"electrons": -1.436, "holes": 2.591}, "r2scan_gap_at_one_k_point_ev": 1.301, "largest_force_left_ev_angstrom": 0.039, "structure_from_learned_potential": {"lattice_angstrom": [[9.228, 5.328, 0.0], [-9.228, 5.328, 0.0], [0.0, 0.0, 46.444]], "sites_fractional": [["Si", 0.9952, 0.4988, 0.5913], ["Si", 0.165, 0.8292, 0.5898], ["Si", 0.0023, 0.9998, 0.5901], ["Si", 0.1703, 0.3347, 0.5918], ["Si", 0.3335, 0.6666, 0.591], ["Si", 0.3283, 0.1636, 0.5875], ["Si", 0.4972, 0.5002, 0.591], ["Si", 0.6676, 0.8339, 0.5898], ["Si", 0.5027, 0.997, 0.5912], ["Si", 0.6597, 0.3281, 0.5901], ["Si", 0.8325, 0.6672, 0.5902], ["Si", 0.8349, 0.1717, 0.5897], ["C", 0.1641, 0.663, 0.5772], ["C", 0.3342, 0.9967, 0.5769], ["C", 0.1639, 0.1668, 0.5758], ["C", 0.3329, 0.5007, 0.5767], ["C", 0.5002, 0.8318, 0.5766], ["C", 0.4975, 0.3327, 0.5765], ["C", 0.6659, 0.6664, 0.577], ["C", 0.8351, 0.0026, 0.5771], ["C", 0.6656, 0.1658, 0.5763], ["C", 0.8286, 0.4974, 0.5773], ["C", 0.9999, 0.8322, 0.576], ["C", 0.0024, 0.336, 0.5777], ["Si", 0.166, 0.6655, 0.5363], ["Si", 0.3337, 0.999, 0.536], ["Si", 0.1657, 0.1669, 0.5357], ["Si", 0.3332, 0.5001, 0.5363], ["Si", 0.4999, 0.833, 0.5361], ["Si", 0.4999, 0.3336, 0.5358], ["Si", 0.6662, 0.6665, 0.5362], ["Si", 0.8338, 0.0007, 0.5361], ["Si", 0.6662, 0.1663, 0.5359], ["Si", 0.8324, 0.4994, 0.5362], ["Si", 1.0, 0.8332, 0.5358], ["Si", 0.0009, 0.3342, 0.5365], ["C", 0.1667, 0.5, 0.5224], ["C", 0.3333, 0.8333, 0.5224], ["C", 0.1667, 1.0, 0.5224], ["C", 0.3333, 0.3333, 0.5224], ["C", 0.5, 0.6667, 0.5224], ["C", 0.5, 0.1667, 0.5224], ["C", 0.6667, 0.5, 0.5224], ["C", 0.8333, 0.8333, 0.5224], ["C", 0.6667, 1.0, 0.5224], ["C", 0.8333, 0.3333, 0.5224], ["C", 0.0, 0.6667, 0.5224], ["C", 0.0, 0.1667, 0.5224], ["Si", 0.1667, 0.5, 0.4816], ["Si", 0.3333, 0.8333, 0.4816], ["Si", 0.1667, 1.0, 0.4816], ["Si", 0.3333, 0.3333, 0.4816], ["Si", 0.5, 0.6667, 0.4816], ["Si", 0.5, 0.1667, 0.4816], ["Si", 0.6667, 0.5, 0.4816], ["Si", 0.8333, 0.8333, 0.4816], ["Si", 0.6667, 1.0, 0.4816], ["Si", 0.8333, 0.3333, 0.4816], ["Si", 0.0, 0.6667, 0.4816], ["Si", 0.0, 0.1667, 0.4816], ["C", 0.1667, 0.6667, 0.468], ["C", 0.3333, 0.0, 0.468], ["C", 0.1667, 0.1667, 0.468], ["C", 0.3333, 0.5, 0.468], ["C", 0.5, 0.8333, 0.468], ["C", 0.5, 0.3333, 0.468], ["C", 0.6667, 0.6667, 0.468], ["C", 0.8333, 0.0, 0.468], ["C", 0.6667, 0.1667, 0.468], ["C", 0.8333, 0.5, 0.468], ["C", 0.0, 0.8333, 0.468], ["C", 0.0, 0.3333, 0.468], ["Si", 0.1667, 0.6667, 0.4274], ["Si", 0.3333, 0.0, 0.4274], ["Si", 0.1667, 0.1667, 0.4274], ["Si", 0.3333, 0.5, 0.4274], ["Si", 0.5, 0.8333, 0.4274], ["Si", 0.5, 0.3333, 0.4274], ["Si", 0.6667, 0.6667, 0.4274], ["Si", 0.8333, 0.0, 0.4274], ["Si", 0.6667, 0.1667, 0.4274], ["Si", 0.8333, 0.5, 0.4274], ["Si", 0.0, 0.8333, 0.4274], ["Si", 0.0, 0.3333, 0.4274], ["C", 1.0, 0.5, 0.414], ["C", 0.1667, 0.8333, 0.414], ["C", 0.0, 0.0, 0.414], ["C", 0.1667, 0.3333, 0.414], ["C", 0.3333, 0.6667, 0.414], ["C", 0.3333, 0.1667, 0.414], ["C", 0.5, 0.5, 0.414], ["C", 0.6667, 0.8333, 0.414], ["C", 0.5, 1.0, 0.414], ["C", 0.6667, 0.3333, 0.414], ["C", 0.8333, 0.6667, 0.414], ["C", 0.8333, 0.1667, 0.414], ["Si", 1.0, 0.5, 0.3732], ["Si", 0.1667, 0.8333, 0.3732], ["Si", 0.0, 0.0, 0.3732], ["Si", 0.1667, 0.3333, 0.3732], ["Si", 0.3333, 0.6667, 0.3732], ["Si", 0.3333, 0.1667, 0.3732], ["Si", 0.5, 0.5, 0.3732], ["Si", 0.6667, 0.8333, 0.3732], ["Si", 0.5, 1.0, 0.3732], ["Si", 0.6667, 0.3333, 0.3732], ["Si", 0.8333, 0.6667, 0.3732], ["Si", 0.8333, 0.1667, 0.3732], ["C", 0.1667, 0.6667, 0.3596], ["C", 0.3333, 0.0, 0.3596], ["C", 0.1667, 0.1667, 0.3596], ["C", 0.3333, 0.5, 0.3596], ["C", 0.5, 0.8333, 0.3596], ["C", 0.5, 0.3333, 0.3596], ["C", 0.6667, 0.6667, 0.3596], ["C", 0.8333, 0.0, 0.3596], ["C", 0.6667, 0.1667, 0.3596], ["C", 0.8333, 0.5, 0.3596], ["C", 0.0, 0.8333, 0.3596], ["C", 0.0, 0.3333, 0.3596], ["H", 0.1667, 0.6667, 0.3366], ["H", 0.3333, 0.0, 0.3366], ["H", 0.1667, 0.1667, 0.3366], ["H", 0.3333, 0.5, 0.3366], ["H", 0.5, 0.8333, 0.3366], ["H", 0.5, 0.3333, 0.3366], ["H", 0.6667, 0.6667, 0.3366], ["H", 0.8333, 0.0, 0.3366], ["H", 0.6667, 0.1667, 0.3366], ["H", 0.8333, 0.5, 0.3366], ["H", 0.0, 0.8333, 0.3366], ["H", 0.0, 0.3333, 0.3366], ["Si", 0.0002, 0.5084, 0.0022], ["Si", 0.1649, 0.8339, 0.0006], ["Si", 0.0001, 0.0033, 0.9985], ["Si", 0.1704, 0.3401, 0.9996], ["Si", 0.3352, 0.6738, 0.002], ["Si", 0.3352, 0.1689, 0.9973], ["Si", 0.4983, 0.5038, 0.9996], ["Si", 0.6649, 0.8362, 0.9983], ["Si", 0.5058, 0.0056, 0.999], ["Si", 0.6679, 0.3421, 0.9985], ["Si", 0.8327, 0.6714, 0.9996], ["Si", 0.8348, 0.1758, 0.998], ["C", 0.1678, 0.6719, 0.015], ["C", 0.3351, 0.0028, 0.0121], ["C", 0.1692, 0.1709, 0.012], ["C", 0.3339, 0.5047, 0.0138], ["C", 0.5021, 0.8395, 0.014], ["C", 0.4981, 0.3354, 0.0126], ["C", 0.6654, 0.6701, 0.0133], ["C", 0.8342, 0.0062, 0.0114], ["C", 0.6691, 0.1738, 0.0125], ["C", 0.8325, 0.5048, 0.0142], ["C", 0.0004, 0.8377, 0.0134], ["C", 0.0016, 0.3377, 0.013], ["Si", 0.1668, 0.6679, 0.055], ["Si", 0.3339, 0.0009, 0.0535], ["Si", 0.1675, 0.1674, 0.0534], ["Si", 0.3337, 0.5004, 0.0543], ["Si", 0.5009, 0.8348, 0.0542], ["Si", 0.4994, 0.3332, 0.0535], ["Si", 0.6663, 0.6672, 0.0538], ["Si", 0.8334, 0.0012, 0.0531], ["Si", 0.6673, 0.168, 0.0535], ["Si", 0.8325, 0.5005, 0.0543], ["Si", 0.9998, 0.834, 0.054], ["Si", 0.9998, 0.3332, 0.054], ["C", 0.1667, 0.5, 0.0676], ["C", 0.3333, 0.8333, 0.0676], ["C", 0.1667, 1.0, 0.0676], ["C", 0.3333, 0.3333, 0.0676], ["C", 0.5, 0.6667, 0.0676], ["C", 0.5, 0.1667, 0.0676], ["C", 0.6667, 0.5, 0.0676], ["C", 0.8333, 0.8333, 0.0676], ["C", 0.6667, 1.0, 0.0676], ["C", 0.8333, 0.3333, 0.0676], ["C", 0.0, 0.6667, 0.0676], ["C", 0.0, 0.1667, 0.0676], ["Si", 0.1667, 0.5, 0.1084], ["Si", 0.3333, 0.8333, 0.1084], ["Si", 0.1667, 1.0, 0.1084], ["Si", 0.3333, 0.3333, 0.1084], ["Si", 0.5, 0.6667, 0.1084], ["Si", 0.5, 0.1667, 0.1084], ["Si", 0.6667, 0.5, 0.1084], ["Si", 0.8333, 0.8333, 0.1084], ["Si", 0.6667, 1.0, 0.1084], ["Si", 0.8333, 0.3333, 0.1084], ["Si", 0.0, 0.6667, 0.1084], ["Si", 0.0, 0.1667, 0.1084], ["C", 0.1667, 0.6667, 0.122], ["C", 0.3333, 0.0, 0.122], ["C", 0.1667, 0.1667, 0.122], ["C", 0.3333, 0.5, 0.122], ["C", 0.5, 0.8333, 0.122], ["C", 0.5, 0.3333, 0.122], ["C", 0.6667, 0.6667, 0.122], ["C", 0.8333, 0.0, 0.122], ["C", 0.6667, 0.1667, 0.122], ["C", 0.8333, 0.5, 0.122], ["C", 0.0, 0.8333, 0.122], ["C", 0.0, 0.3333, 0.122], ["Si", 0.1667, 0.6667, 0.1626], ["Si", 0.3333, 0.0, 0.1626], ["Si", 0.1667, 0.1667, 0.1626], ["Si", 0.3333, 0.5, 0.1626], ["Si", 0.5, 0.8333, 0.1626], ["Si", 0.5, 0.3333, 0.1626], ["Si", 0.6667, 0.6667, 0.1626], ["Si", 0.8333, 0.0, 0.1626], ["Si", 0.6667, 0.1667, 0.1626], ["Si", 0.8333, 0.5, 0.1626], ["Si", 0.0, 0.8333, 0.1626], ["Si", 0.0, 0.3333, 0.1626], ["C", 1.0, 0.5, 0.1761], ["C", 0.1667, 0.8333, 0.1761], ["C", 0.0, 0.0, 0.1761], ["C", 0.1667, 0.3333, 0.1761], ["C", 0.3333, 0.6667, 0.1761], ["C", 0.3333, 0.1667, 0.1761], ["C", 0.5, 0.5, 0.1761], ["C", 0.6667, 0.8333, 0.1761], ["C", 0.5, 1.0, 0.1761], ["C", 0.6667, 0.3333, 0.1761], ["C", 0.8333, 0.6667, 0.1761], ["C", 0.8333, 0.1667, 0.1761], ["Si", 1.0, 0.5, 0.2168], ["Si", 0.1667, 0.8333, 0.2168], ["Si", 0.0, 0.0, 0.2168], ["Si", 0.1667, 0.3333, 0.2168], ["Si", 0.3333, 0.6667, 0.2168], ["Si", 0.3333, 0.1667, 0.2168], ["Si", 0.5, 0.5, 0.2168], ["Si", 0.6667, 0.8333, 0.2168], ["Si", 0.5, 1.0, 0.2168], ["Si", 0.6667, 0.3333, 0.2168], ["Si", 0.8333, 0.6667, 0.2168], ["Si", 0.8333, 0.1667, 0.2168], ["C", 0.1667, 0.6667, 0.2304], ["C", 0.3333, 0.0, 0.2304], ["C", 0.1667, 0.1667, 0.2304], ["C", 0.3333, 0.5, 0.2304], ["C", 0.5, 0.8333, 0.2304], ["C", 0.5, 0.3333, 0.2304], ["C", 0.6667, 0.6667, 0.2304], ["C", 0.8333, 0.0, 0.2304], ["C", 0.6667, 0.1667, 0.2304], ["C", 0.8333, 0.5, 0.2304], ["C", 0.0, 0.8333, 0.2304], ["C", 0.0, 0.3333, 0.2304], ["H", 0.1667, 0.6667, 0.2535], ["H", 0.3333, 0.0, 0.2535], ["H", 0.1667, 0.1667, 0.2535], ["H", 0.3333, 0.5, 0.2535], ["H", 0.5, 0.8333, 0.2535], ["H", 0.5, 0.3333, 0.2535], ["H", 0.6667, 0.6667, 0.2535], ["H", 0.8333, 0.0, 0.2535], ["H", 0.6667, 0.1667, 0.2535], ["H", 0.8333, 0.5, 0.2535], ["H", 0.0, 0.8333, 0.2535], ["H", 0.0, 0.3333, 0.2535], ["O", 0.4699, 0.7011, 0.7953], ["O", 0.788, 0.3677, 0.7346], ["O", 0.5495, 0.1278, 0.7197], ["O", 0.3403, 0.6707, 0.6258], ["Ga", 0.1045, 0.4752, 0.6989], ["O", 0.5111, 0.2292, 0.8441], ["N", 0.5486, 0.1745, 0.9048], ["O", 0.2931, 0.8535, 0.8081], ["Ga", 0.2798, 0.2601, 0.7673], ["O", 0.5193, 0.9932, 0.6263], ["N", 0.1366, 0.504, 0.9202], ["O", 0.8169, 0.9807, 0.6688], ["O", 0.651, 0.8356, 0.9641], ["Ga", 0.5046, 0.8248, 0.9407], ["Ga", 0.0906, 0.1107, 0.8146], ["Ga", 0.4778, 0.3139, 0.8125], ["Ga", 0.4242, 0.0362, 0.8287], ["Ga", 0.6561, 0.4193, 0.7494], ["Ga", 0.3007, 0.1785, 0.6995], ["Ga", 0.0118, 0.3681, 0.9475], ["Ga", 0.761, 0.2209, 0.7091], ["O", 0.9092, 0.0775, 0.8298], ["Ga", 0.2955, 0.6888, 0.662], ["O", 0.1158, 0.6396, 0.6766], ["Ga", 0.8243, 0.3385, 0.6501], ["O", 0.798, 0.4865, 0.6701], ["O", 0.928, 0.3279, 0.6836], ["O", 0.0315, 0.7186, 0.887], ["Ga", 0.9506, 0.175, 0.755], ["N", 0.072, 0.5324, 0.7881], ["Ga", 0.1067, 0.7314, 0.7945], ["Ga", 0.4694, 0.0232, 0.6858], ["O", 0.3398, 0.9465, 0.8639], ["Ga", 0.4672, 0.2326, 0.6476], ["O", 0.9666, 0.6479, 0.8238], ["Ga", 0.1875, 0.5096, 0.7609], ["O", 0.1558, 0.8232, 0.9644], ["O", 0.0289, 0.7881, 0.767], ["O", 0.8414, 0.2075, 0.9616], ["Ga", 0.824, 0.6261, 0.8851], ["O", 0.4561, 0.2947, 0.7493], ["O", 0.7602, 0.4552, 0.7837], ["Ga", 0.8317, 0.8287, 0.6492], ["O", 0.279, 0.26, 0.8093], ["O", 0.323, 0.1455, 0.9612], ["Ga", 0.7721, 0.5875, 0.8143], ["O", 0.4604, 0.6525, 0.9206], ["N", 0.0741, 0.1112, 0.771], ["O", 0.6906, 0.6973, 0.6776], ["O", 0.4928, 0.4946, 0.6258], ["O", 0.0416, 0.3639, 0.7384], ["O", 0.1335, 0.1874, 0.698], ["O", 0.5841, 0.0037, 0.8186], ["Ga", 0.4299, 0.0882, 0.7522], ["Ga", 0.6371, 0.1904, 0.9424], ["O", 0.8255, 0.6684, 0.9651], ["Ga", 0.6668, 0.5209, 0.9467], ["O", 0.8411, 0.4462, 0.8926], ["O", 0.5198, 0.7017, 0.8595], ["O", 0.2052, 0.0221, 0.9089], ["Ga", 0.7802, 0.1428, 0.8189], ["Ga", 0.1489, 0.9801, 0.9466], ["O", 0.1723, 0.356, 0.9638], ["N", 0.3296, 0.06, 0.6716], ["O", 0.5663, 0.7271, 0.7377], ["O", 0.8297, 0.1848, 0.6254], ["Ga", 0.1894, 0.6802, 0.9427], ["Ga", 0.1599, 0.9684, 0.6468], ["O", 0.8108, 0.3087, 0.8372], ["O", 0.3351, 0.6849, 0.967], ["Ga", 0.8931, 0.4043, 0.7687], ["O", 0.684, 0.8479, 0.6252], ["Ga", 0.7271, 0.7479, 0.7162], ["O", 0.9088, 0.9027, 0.7229], ["Ga", 0.0614, 0.947, 0.7488], ["Ga", 0.8735, 0.8971, 0.8464], ["O", 0.9717, 0.496, 0.6268], ["Ga", 0.3364, 0.4237, 0.6518], ["Ga", 0.6113, 0.7317, 0.8941], ["O", 0.2794, 0.518, 0.6783], ["O", 0.3132, 0.1544, 0.6224], ["Ga", 0.1547, 0.9067, 0.8752], ["O", 0.1603, 0.8196, 0.6252], ["O", 0.2384, 0.6279, 0.729], ["O", 0.079, 0.973, 0.8433], ["O", 0.5278, 0.0134, 0.9634], ["O", 0.8242, 0.0973, 0.7242], ["N", 0.4457, 0.3535, 0.6763], ["O", 0.8143, 0.8094, 0.8807], ["Ga", 0.9721, 0.6514, 0.6541], ["O", 0.3364, 0.8344, 0.922], ["O", 0.4402, 0.9075, 0.7549], ["Ga", 0.507, 0.5908, 0.769], ["O", 0.7118, 0.5133, 0.8524], ["O", 0.0078, 0.9997, 0.9635], ["O", 0.607, 0.9205, 0.9048], ["O", 0.0144, 0.5246, 0.9672], ["O", 0.4903, 0.4973, 0.9642], ["O", 0.6729, 0.5841, 0.9101], ["Ga", 0.457, 0.8618, 0.7925], ["Ga", 0.0458, 0.5318, 0.8882], ["N", 0.5629, 0.5118, 0.801], ["O", 0.34, 0.3371, 0.9112], ["Ga", 0.942, 0.0639, 0.698], ["O", 0.8369, 0.6769, 0.6255], ["O", 0.0098, 0.9903, 0.6254], ["O", 0.9963, 0.8313, 0.6683], ["O", 0.4424, 0.1368, 0.792], ["O", 0.1155, 0.5051, 0.8551], ["O", 0.7695, 0.7677, 0.8177], ["Ga", 0.6912, 0.014, 0.6448], ["Ga", 0.6847, 0.33, 0.8675], ["O", 0.1813, 0.3366, 0.6266], ["Ga", 0.4255, 0.7765, 0.7261], ["Ga", 0.3279, 0.4708, 0.9328], ["Ga", 0.3872, 0.2028, 0.9163], ["O", 0.6778, 0.5564, 0.7235], ["O", 0.4396, 0.8357, 0.6874], ["Ga", 0.6417, 0.5044, 0.6821], ["Ga", 0.992, 0.4824, 0.8279], ["Ga", 0.5627, 0.6573, 0.8266], ["O", 0.3202, 0.4478, 0.7594], ["Ga", 0.4635, 0.9661, 0.8954], ["N", 0.6642, 0.3519, 0.9618], ["O", 0.6642, 0.141, 0.6719], ["O", 0.253, 0.0519, 0.7339], ["O", 0.8463, 0.2153, 0.7819], ["O", 0.644, 0.3092, 0.6262]]}, "structure_after_r2scan": {"lattice_angstrom": [[9.228, 5.328, 0.0], [-9.228, 5.328, 0.0], [0.0, 0.0, 46.444]], "sites_fractional": [["Si", 0.9952, 0.4967, 0.591], ["Si", 0.1644, 0.8268, 0.5897], ["Si", 0.0016, 0.9972, 0.5901], ["Si", 0.1698, 0.3322, 0.5917], ["Si", 0.3332, 0.6643, 0.5908], ["Si", 0.3276, 0.1613, 0.5878], ["Si", 0.4972, 0.4981, 0.591], ["Si", 0.6668, 0.8311, 0.5896], ["Si", 0.5024, 0.9948, 0.5912], ["Si", 0.6596, 0.3257, 0.5902], ["Si", 0.832, 0.6647, 0.5901], ["Si", 0.8346, 0.1693, 0.5897], ["C", 0.1641, 0.6613, 0.5772], ["C", 0.3337, 0.9951, 0.5772], ["C", 0.1636, 0.1645, 0.576], ["C", 0.3328, 0.4987, 0.5768], ["C", 0.4997, 0.8298, 0.5766], ["C", 0.4969, 0.3304, 0.5769], ["C", 0.6656, 0.6641, 0.5771], ["C", 0.8345, 0.0005, 0.5773], ["C", 0.6656, 0.1639, 0.5764], ["C", 0.8284, 0.4953, 0.5774], ["C", 0.9994, 0.8301, 0.5761], ["C", 0.002, 0.3337, 0.5778], ["Si", 0.1659, 0.6652, 0.5362], ["Si", 0.3337, 0.9987, 0.5361], ["Si", 0.1656, 0.1664, 0.5357], ["Si", 0.3332, 0.4998, 0.5363], ["Si", 0.4999, 0.8326, 0.536], ["Si", 0.4997, 0.3332, 0.5359], ["Si", 0.6661, 0.6661, 0.5361], ["Si", 0.8338, 0.0004, 0.5361], ["Si", 0.6662, 0.166, 0.5359], ["Si", 0.8322, 0.499, 0.5362], ["Si", 0.9999, 0.8328, 0.5358], ["Si", 0.0009, 0.3338, 0.5364], ["C", 0.1667, 0.5, 0.5224], ["C", 0.3333, 0.8333, 0.5224], ["C", 0.1667, 1.0, 0.5224], ["C", 0.3333, 0.3333, 0.5224], ["C", 0.5, 0.6667, 0.5224], ["C", 0.5, 0.1667, 0.5224], ["C", 0.6667, 0.5, 0.5224], ["C", 0.8333, 0.8333, 0.5224], ["C", 0.6667, 1.0, 0.5224], ["C", 0.8333, 0.3333, 0.5224], ["C", 0.0, 0.6667, 0.5224], ["C", 0.0, 0.1667, 0.5224], ["Si", 0.1667, 0.5, 0.4816], ["Si", 0.3333, 0.8333, 0.4816], ["Si", 0.1667, 1.0, 0.4816], ["Si", 0.3333, 0.3333, 0.4816], ["Si", 0.5, 0.6667, 0.4816], ["Si", 0.5, 0.1667, 0.4816], ["Si", 0.6667, 0.5, 0.4816], ["Si", 0.8333, 0.8333, 0.4816], ["Si", 0.6667, 1.0, 0.4816], ["Si", 0.8333, 0.3333, 0.4816], ["Si", 0.0, 0.6667, 0.4816], ["Si", 0.0, 0.1667, 0.4816], ["C", 0.1667, 0.6667, 0.468], ["C", 0.3333, 0.0, 0.468], ["C", 0.1667, 0.1667, 0.468], ["C", 0.3333, 0.5, 0.468], ["C", 0.5, 0.8333, 0.468], ["C", 0.5, 0.3333, 0.468], ["C", 0.6667, 0.6667, 0.468], ["C", 0.8333, 0.0, 0.468], ["C", 0.6667, 0.1667, 0.468], ["C", 0.8333, 0.5, 0.468], ["C", 0.0, 0.8333, 0.468], ["C", 0.0, 0.3333, 0.468], ["Si", 0.1667, 0.6667, 0.4274], ["Si", 0.3333, 0.0, 0.4274], ["Si", 0.1667, 0.1667, 0.4274], ["Si", 0.3333, 0.5, 0.4274], ["Si", 0.5, 0.8333, 0.4274], ["Si", 0.5, 0.3333, 0.4274], ["Si", 0.6667, 0.6667, 0.4274], ["Si", 0.8333, 0.0, 0.4274], ["Si", 0.6667, 0.1667, 0.4274], ["Si", 0.8333, 0.5, 0.4274], ["Si", 0.0, 0.8333, 0.4274], ["Si", 0.0, 0.3333, 0.4274], ["C", 1.0, 0.5, 0.414], ["C", 0.1667, 0.8333, 0.414], ["C", 0.0, 0.0, 0.414], ["C", 0.1667, 0.3333, 0.414], ["C", 0.3333, 0.6667, 0.414], ["C", 0.3333, 0.1667, 0.414], ["C", 0.5, 0.5, 0.414], ["C", 0.6667, 0.8333, 0.414], ["C", 0.5, 1.0, 0.414], ["C", 0.6667, 0.3333, 0.414], ["C", 0.8333, 0.6667, 0.414], ["C", 0.8333, 0.1667, 0.414], ["Si", 1.0, 0.5, 0.3732], ["Si", 0.1667, 0.8333, 0.3732], ["Si", 0.0, 0.0, 0.3732], ["Si", 0.1667, 0.3333, 0.3732], ["Si", 0.3333, 0.6667, 0.3732], ["Si", 0.3333, 0.1667, 0.3732], ["Si", 0.5, 0.5, 0.3732], ["Si", 0.6667, 0.8333, 0.3732], ["Si", 0.5, 1.0, 0.3732], ["Si", 0.6667, 0.3333, 0.3732], ["Si", 0.8333, 0.6667, 0.3732], ["Si", 0.8333, 0.1667, 0.3732], ["C", 0.1667, 0.6667, 0.3596], ["C", 0.3333, 0.0, 0.3596], ["C", 0.1667, 0.1667, 0.3596], ["C", 0.3333, 0.5, 0.3596], ["C", 0.5, 0.8333, 0.3596], ["C", 0.5, 0.3333, 0.3596], ["C", 0.6667, 0.6667, 0.3596], ["C", 0.8333, 0.0, 0.3596], ["C", 0.6667, 0.1667, 0.3596], ["C", 0.8333, 0.5, 0.3596], ["C", 0.0, 0.8333, 0.3596], ["C", 0.0, 0.3333, 0.3596], ["H", 0.1667, 0.6667, 0.3366], ["H", 0.3333, 0.0, 0.3366], ["H", 0.1667, 0.1667, 0.3366], ["H", 0.3333, 0.5, 0.3366], ["H", 0.5, 0.8333, 0.3366], ["H", 0.5, 0.3333, 0.3366], ["H", 0.6667, 0.6667, 0.3366], ["H", 0.8333, 0.0, 0.3366], ["H", 0.6667, 0.1667, 0.3366], ["H", 0.8333, 0.5, 0.3366], ["H", 0.0, 0.8333, 0.3366], ["H", 0.0, 0.3333, 0.3366], ["Si", 0.0005, 0.5062, 0.0022], ["Si", 0.1648, 0.8313, 0.0008], ["Si", 0.0, 0.0008, 0.9986], ["Si", 0.1705, 0.3373, 0.0], ["Si", 0.3352, 0.6712, 0.0023], ["Si", 0.335, 0.1661, 0.9978], ["Si", 0.4981, 0.5014, 0.0001], ["Si", 0.6649, 0.8336, 0.9987], ["Si", 0.5055, 0.0026, 0.9992], ["Si", 0.667, 0.3388, 0.9989], ["Si", 0.8325, 0.6689, 0.9998], ["Si", 0.8344, 0.1727, 0.9983], ["C", 0.1678, 0.6696, 0.0149], ["C", 0.3351, 0.0004, 0.012], ["C", 0.1689, 0.1685, 0.0121], ["C", 0.3337, 0.5025, 0.0139], ["C", 0.5021, 0.8371, 0.0141], ["C", 0.498, 0.3334, 0.0128], ["C", 0.6656, 0.6681, 0.0134], ["C", 0.8341, 0.0039, 0.0114], ["C", 0.6687, 0.1712, 0.0126], ["C", 0.8327, 0.5024, 0.0141], ["C", 0.0002, 0.8354, 0.0134], ["C", 0.0014, 0.3355, 0.0129], ["Si", 0.1668, 0.6676, 0.055], ["Si", 0.3339, 0.0002, 0.0536], ["Si", 0.1675, 0.167, 0.0535], ["Si", 0.3337, 0.5001, 0.0544], ["Si", 0.5007, 0.8343, 0.0543], ["Si", 0.4993, 0.3328, 0.0537], ["Si", 0.6663, 0.6668, 0.0539], ["Si", 0.8334, 0.0008, 0.0532], ["Si", 0.6672, 0.1675, 0.0537], ["Si", 0.8326, 0.5002, 0.0543], ["Si", 0.9997, 0.8335, 0.054], ["Si", 0.9998, 0.3329, 0.054], ["C", 0.1667, 0.5, 0.0676], ["C", 0.3333, 0.8333, 0.0676], ["C", 0.1667, 1.0, 0.0676], ["C", 0.3333, 0.3333, 0.0676], ["C", 0.5, 0.6667, 0.0676], ["C", 0.5, 0.1667, 0.0676], ["C", 0.6667, 0.5, 0.0676], ["C", 0.8333, 0.8333, 0.0676], ["C", 0.6667, 1.0, 0.0676], ["C", 0.8333, 0.3333, 0.0676], ["C", 0.0, 0.6667, 0.0676], ["C", 0.0, 0.1667, 0.0676], ["Si", 0.1667, 0.5, 0.1084], ["Si", 0.3333, 0.8333, 0.1084], ["Si", 0.1667, 1.0, 0.1084], ["Si", 0.3333, 0.3333, 0.1084], ["Si", 0.5, 0.6667, 0.1084], ["Si", 0.5, 0.1667, 0.1084], ["Si", 0.6667, 0.5, 0.1084], ["Si", 0.8333, 0.8333, 0.1084], ["Si", 0.6667, 1.0, 0.1084], ["Si", 0.8333, 0.3333, 0.1084], ["Si", 0.0, 0.6667, 0.1084], ["Si", 0.0, 0.1667, 0.1084], ["C", 0.1667, 0.6667, 0.122], ["C", 0.3333, 0.0, 0.122], ["C", 0.1667, 0.1667, 0.122], ["C", 0.3333, 0.5, 0.122], ["C", 0.5, 0.8333, 0.122], ["C", 0.5, 0.3333, 0.122], ["C", 0.6667, 0.6667, 0.122], ["C", 0.8333, 0.0, 0.122], ["C", 0.6667, 0.1667, 0.122], ["C", 0.8333, 0.5, 0.122], ["C", 0.0, 0.8333, 0.122], ["C", 0.0, 0.3333, 0.122], ["Si", 0.1667, 0.6667, 0.1626], ["Si", 0.3333, 0.0, 0.1626], ["Si", 0.1667, 0.1667, 0.1626], ["Si", 0.3333, 0.5, 0.1626], ["Si", 0.5, 0.8333, 0.1626], ["Si", 0.5, 0.3333, 0.1626], ["Si", 0.6667, 0.6667, 0.1626], ["Si", 0.8333, 0.0, 0.1626], ["Si", 0.6667, 0.1667, 0.1626], ["Si", 0.8333, 0.5, 0.1626], ["Si", 0.0, 0.8333, 0.1626], ["Si", 0.0, 0.3333, 0.1626], ["C", 1.0, 0.5, 0.1761], ["C", 0.1667, 0.8333, 0.1761], ["C", 0.0, 0.0, 0.1761], ["C", 0.1667, 0.3333, 0.1761], ["C", 0.3333, 0.6667, 0.1761], ["C", 0.3333, 0.1667, 0.1761], ["C", 0.5, 0.5, 0.1761], ["C", 0.6667, 0.8333, 0.1761], ["C", 0.5, 1.0, 0.1761], ["C", 0.6667, 0.3333, 0.1761], ["C", 0.8333, 0.6667, 0.1761], ["C", 0.8333, 0.1667, 0.1761], ["Si", 1.0, 0.5, 0.2168], ["Si", 0.1667, 0.8333, 0.2168], ["Si", 0.0, 0.0, 0.2168], ["Si", 0.1667, 0.3333, 0.2168], ["Si", 0.3333, 0.6667, 0.2168], ["Si", 0.3333, 0.1667, 0.2168], ["Si", 0.5, 0.5, 0.2168], ["Si", 0.6667, 0.8333, 0.2168], ["Si", 0.5, 1.0, 0.2168], ["Si", 0.6667, 0.3333, 0.2168], ["Si", 0.8333, 0.6667, 0.2168], ["Si", 0.8333, 0.1667, 0.2168], ["C", 0.1667, 0.6667, 0.2304], ["C", 0.3333, 0.0, 0.2304], ["C", 0.1667, 0.1667, 0.2304], ["C", 0.3333, 0.5, 0.2304], ["C", 0.5, 0.8333, 0.2304], ["C", 0.5, 0.3333, 0.2304], ["C", 0.6667, 0.6667, 0.2304], ["C", 0.8333, 0.0, 0.2304], ["C", 0.6667, 0.1667, 0.2304], ["C", 0.8333, 0.5, 0.2304], ["C", 0.0, 0.8333, 0.2304], ["C", 0.0, 0.3333, 0.2304], ["H", 0.1667, 0.6667, 0.2535], ["H", 0.3333, 0.0, 0.2535], ["H", 0.1667, 0.1667, 0.2535], ["H", 0.3333, 0.5, 0.2535], ["H", 0.5, 0.8333, 0.2535], ["H", 0.5, 0.3333, 0.2535], ["H", 0.6667, 0.6667, 0.2535], ["H", 0.8333, 0.0, 0.2535], ["H", 0.6667, 0.1667, 0.2535], ["H", 0.8333, 0.5, 0.2535], ["H", 0.0, 0.8333, 0.2535], ["H", 0.0, 0.3333, 0.2535], ["O", 0.4727, 0.6844, 0.7963], ["O", 0.7816, 0.3462, 0.7348], ["O", 0.5456, 0.1054, 0.7206], ["O", 0.3407, 0.6676, 0.6256], ["Ga", 0.1031, 0.4662, 0.6982], ["O", 0.5134, 0.2117, 0.844], ["N", 0.5542, 0.1678, 0.9055], ["O", 0.2915, 0.8335, 0.8092], ["Ga", 0.2769, 0.2438, 0.7676], ["O", 0.5197, 0.9913, 0.6264], ["N", 0.1407, 0.4991, 0.9206], ["O", 0.8152, 0.9712, 0.6692], ["O", 0.6519, 0.8313, 0.9643], ["Ga", 0.5045, 0.8162, 0.9413], ["Ga", 0.0893, 0.0876, 0.8141], ["Ga", 0.4757, 0.2936, 0.8128], ["Ga", 0.4244, 0.0183, 0.8291], ["Ga", 0.6512, 0.3988, 0.7493], ["Ga", 0.3017, 0.1655, 0.6998], ["Ga", 0.0146, 0.3645, 0.9478], ["Ga", 0.7599, 0.2034, 0.7089], ["O", 0.9078, 0.0562, 0.8291], ["Ga", 0.2934, 0.6772, 0.6617], ["O", 0.1153, 0.6314, 0.6766], ["Ga", 0.827, 0.3348, 0.6498], ["O", 0.8004, 0.4806, 0.6702], ["O", 0.9264, 0.3195, 0.6838], ["O", 0.0327, 0.7079, 0.8875], ["Ga", 0.9491, 0.1576, 0.7553], ["N", 0.0686, 0.5141, 0.7886], ["Ga", 0.1038, 0.7122, 0.796], ["Ga", 0.4664, 0.0078, 0.6861], ["O", 0.3417, 0.9342, 0.8646], ["Ga", 0.4671, 0.2191, 0.6477], ["O", 0.9623, 0.6253, 0.8248], ["Ga", 0.1836, 0.4921, 0.7611], ["O", 0.1558, 0.819, 0.9644], ["O", 0.0256, 0.7767, 0.7701], ["O", 0.8407, 0.2044, 0.9613], ["Ga", 0.8236, 0.6115, 0.8859], ["O", 0.4502, 0.2749, 0.7492], ["O", 0.7571, 0.4362, 0.7836], ["Ga", 0.8291, 0.8208, 0.6489], ["O", 0.2776, 0.2381, 0.8093], ["O", 0.3224, 0.1403, 0.9614], ["Ga", 0.7693, 0.5652, 0.815], ["O", 0.4618, 0.6441, 0.9211], ["N", 0.074, 0.0947, 0.7708], ["O", 0.6898, 0.6859, 0.678], ["O", 0.494, 0.4936, 0.6261], ["O", 0.0358, 0.347, 0.7394], ["O", 0.1317, 0.1683, 0.7002], ["O", 0.5835, 0.9855, 0.8191], ["Ga", 0.4243, 0.0648, 0.7525], ["Ga", 0.6469, 0.1866, 0.9434], ["O", 0.8244, 0.6636, 0.9651], ["Ga", 0.6657, 0.5147, 0.9475], ["O", 0.8439, 0.4343, 0.8931], ["O", 0.5199, 0.6833, 0.8602], ["O", 0.208, 0.0146, 0.9093], ["Ga", 0.7798, 0.1247, 0.8193], ["Ga", 0.1471, 0.9744, 0.9471], ["O", 0.1725, 0.3508, 0.964], ["N", 0.33, 0.0486, 0.6716], ["O", 0.5627, 0.7085, 0.7383], ["O", 0.8298, 0.1803, 0.6257], ["Ga", 0.1894, 0.6749, 0.9432], ["Ga", 0.1585, 0.9636, 0.6464], ["O", 0.8115, 0.2884, 0.8386], ["O", 0.3354, 0.6807, 0.9671], ["Ga", 0.8906, 0.3854, 0.7686], ["O", 0.6821, 0.8424, 0.6253], ["Ga", 0.7236, 0.7291, 0.7167], ["O", 0.9048, 0.8832, 0.724], ["Ga", 0.0611, 0.929, 0.7489], ["Ga", 0.8736, 0.8786, 0.8465], ["O", 0.9733, 0.4928, 0.6269], ["Ga", 0.337, 0.4139, 0.6512], ["Ga", 0.6123, 0.7202, 0.8948], ["O", 0.2768, 0.5059, 0.6779], ["O", 0.3116, 0.1506, 0.6231], ["Ga", 0.1582, 0.8964, 0.8763], ["O", 0.1573, 0.8141, 0.6253], ["O", 0.2345, 0.6093, 0.7291], ["O", 0.0789, 0.9543, 0.8434], ["O", 0.5303, 0.0093, 0.9635], ["O", 0.8242, 0.0816, 0.7243], ["N", 0.4442, 0.341, 0.6762], ["O", 0.8149, 0.796, 0.8811], ["Ga", 0.9737, 0.6472, 0.6534], ["O", 0.3388, 0.8279, 0.9223], ["O", 0.4339, 0.884, 0.7557], ["Ga", 0.5048, 0.5726, 0.7698], ["O", 0.7093, 0.4945, 0.8535], ["O", 0.0078, 0.9972, 0.9635], ["O", 0.6086, 0.9098, 0.9047], ["O", 0.016, 0.5203, 0.967], ["O", 0.4898, 0.4929, 0.9646], ["O", 0.6727, 0.5727, 0.9105], ["Ga", 0.4549, 0.8418, 0.7933], ["Ga", 0.0494, 0.524, 0.8886], ["N", 0.5601, 0.4914, 0.8016], ["O", 0.3463, 0.3301, 0.9119], ["Ga", 0.9405, 0.0432, 0.6986], ["O", 0.8358, 0.6715, 0.6256], ["O", 0.0078, 0.9853, 0.6256], ["O", 0.9957, 0.8256, 0.6685], ["O", 0.4407, 0.1171, 0.7921], ["O", 0.118, 0.4958, 0.8556], ["O", 0.7681, 0.7459, 0.8184], ["Ga", 0.6916, 0.0083, 0.6445], ["Ga", 0.6818, 0.3124, 0.8694], ["O", 0.1802, 0.332, 0.6267], ["Ga", 0.4222, 0.7582, 0.7262], ["Ga", 0.3309, 0.4626, 0.9336], ["Ga", 0.392, 0.1954, 0.9187], ["O", 0.6751, 0.5383, 0.7238], ["O", 0.4354, 0.8199, 0.688], ["Ga", 0.64, 0.4924, 0.6816], ["Ga", 0.9904, 0.4617, 0.8285], ["Ga", 0.5622, 0.6374, 0.8275], ["O", 0.3171, 0.4317, 0.7608], ["Ga", 0.4673, 0.9591, 0.8961], ["N", 0.6603, 0.3446, 0.9619], ["O", 0.6611, 0.1278, 0.6726], ["O", 0.2503, 0.0279, 0.7337], ["O", 0.8455, 0.1976, 0.7825], ["O", 0.6446, 0.3042, 0.6266]]}, "definitions": "The barrier for holes is the channel's valence edge less the insulator's, and that for electrons is the insulator's conduction edge less the channel's. By our own rule, the glass's valence edge passes over one filled level for every 20 anions, which in oxides usually puts it 0.2 to 0.7 eV under the highest, and with nitrogen can put it further. Its conduction edge passes over up to as many empty levels that are spread over fewer than ten atoms.", "run_times": ["r²SCAN and HSE06 on the channel's crystal (8 atoms): 8 s on 16 vCPUs (Intel Xeon).", "melt, quench and vibrations of the glass with PET-MAD, 6 runs (124 atoms): 2,705 to 3,780 s each on 4 vCPUs (AMD EPYC).", "r²SCAN relaxation of the glass in the DFT code, 6 runs (124 atoms): 162 to 2,187 s each on 16 vCPUs (AMD EPYC, Intel Xeon).", "levels of the glass in the DFT code, once with HSE06 and twice with dielectric-dependent PBE0, 6 runs (124 atoms): 413 to 1,172 s each on 16 vCPUs (AMD EPYC, Intel Xeon).", "melt and quench of the insulator on the channel with PET-MAD, 10 runs (296 atoms): 1,343 to 1,649 s each on 16 vCPUs (AMD EPYC).", "r²SCAN relaxation of the stack in the DFT code, 10 runs (392 atoms): 170 to 544 s each on 16 vCPUs (Intel Xeon)."]}